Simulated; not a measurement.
{"material": "ErSb on AlGaAs₂(001)", "family": "semiconductors under one contact", "design": {"semiconductor": "AlGaAs2", "face": "(001)", "contact": "ErSb"}, "name": "ErSb on AlGaAs₂(001)", "semiconductor": "AlGaAs2", "semiconductor_face": "(001)", "contact": "ErSb", "contact_structure": "rock salt", "contact_space_group": "Fm-3m", "spin": "none, so any magnetic order is left out", "terminating_element": null, "segregated_element": null, "method": "Periodic cells of alternating semiconductor and contact, each with two interfaces and its own orientation of the contact, which takes the strain. The learned potential PET-MAD chose each cell's endings and arrangement. Our DFT code then relaxed all but the semiconductor's middle in r²SCAN (PAW, 480 eV). A barrier joins r²SCAN's Fermi level to the bulk's HSE06 band edges through the electrostatic potential in that middle, with spin–orbit coupling in the valence edge. It and the interface energy are means of the cell's two interfaces. The interface energy is against the bulk semiconductor and the strained contact, whose strain energy is the learned potential's, at the chemical potentials given, which are in the middle of any range that is left free, and against the pure element for any added atoms. That with no reservoir has each cell at the potentials that favour it least, of those that the two crystals allow with the difference between the two mixed elements held as given. A relaxation has settled once its forces are under 0.12 eV/Å and the next step promises under 0.03 eV, or once they are under 0.35 eV/Å and two steps have gained under 0.03 eV.", "check_against_measurements": {"summary": "The calculated electron barriers were compared with 84 published values, for cleanly laid metals and a few silicides on 16 semiconductors, and their difference between two semiconductors under one contact was 0.42 eV off (root mean square), or 0.38 eV without two partly finished cases. Diamond, SiC, GaN and ZnO were then set aside, as their barriers had been 0.6 to 1.2 eV off in separate checks of changing the contact, and on the other eleven it was 0.30 eV off, against 0.58 eV for predicting none, with barriers that were 0.16 eV too low on average, and nearly 0.4 eV on ZnS, ZnTe and CdTe. The difference between two contacts on one III–V crystal was worse than predicting none, and so was that between two nitrides or other such compounds on Si or Ge. On Ge, counting a later comparison, six of the seven contacts that were calculated under 0.35 eV measure 0.49 to 0.60. The ordered alloys, InAs, GaSb, AlSb, AlP, BP, BAs, BeTe, CdSe, the polar faces of CdS, compound contacts on any of these but Si and Ge, hole barriers, interface energies and the effect of changing the face are unchecked.", "properties": {"electron barrier": {"bar": "missed, with an error in a change of 0.42 eV, against a bar of 0.40 and 1.50 for predicting no change, once two partly finished cases are counted", "least_change_taken_as_resolved": "0.45 eV"}}, "failed": {"a barrier's change between two contacts on one III–V crystal": "an error in a change of 0.22 eV, against a bar of 0.40 and 0.17 for predicting no change", "a barrier's change between two nitrides or other such compounds on Si or Ge": "an error in a change of 0.36 eV, against a bar of 0.40 and 0.26 for predicting no change"}}, "known_limit": "Where our DFT code holds a lanthanide's 4f shell in the core, it uses pslibrary's PAW files with an added f projector. That projector was set by agreement with VASP, so a repeat in VASP isn't wholly independent.", "notes": ["arsenic's chemical potential is against its layers as r²SCAN relaxed them, which lie much further apart than in grey arsenic", "the 4f electrons of Er are held in the core, as for a trivalent atom", "every interface is clean and at 0 K; the search lets the outer 3 to 4 Å of each crystal mix, which for a reactive metal can take up most or all of the contact, as that may be only 11 Å thick", "the search is short and can miss the lowest arrangement, and the barriers have no image lowering or band bending", "the k-mesh is shifted to leave out the zone's centre, so states at a band's very edge aren't sampled; a negative barrier means that the Fermi level lies in the band, and its size is rough", "VASP supplied the band edges' small steps from the k-mesh to the true extrema, and the spin–orbit shift", "the learned potential was given Y in place of Er", "the two mixed elements' chemical potentials differ as the energies of formation of AlAs and GaAs do, or as nearly as the contact allows", "AlGaAs₂ is an ordered crystal, which stands for the alloy with equal parts", "a parent compound's calculated gap is 0.2 to 0.4 eV too narrow, so this crystal's is probably narrower than the real alloy's"], "caution": "Some of these results are doubtful; see the notes after them.", "electron_barrier_eV": 0.44, "hole_barrier_eV": 1.29, "hse06_band_gap_eV": 1.74, "interface_energy_J_per_m2": 0.55, "interface_energy_with_no_reservoir_J_per_m2": 1.53, "values_are": "means over the cells", "cells_without_a_result": 0, "barrier_standard_error_eV": 0.1, "barrier_standard_error_is": "from the 0.14 eV by which such a contact's cells usually scatter", "chemical_potentials_against_the_elements_eV": {"Al": -0.79, "Ga": -0.45, "As": -0.45, "Er": -1.34, "Sb": -1.34}, "cells": [{"contact_face": "(100)", "contact_strains_percent": [3.5, 3.5], "area_angstrom2": 80.6, "formula": "Al20As45Er20Ga20Sb13", "electron_barrier_eV": 0.4, "hole_barrier_eV": 1.34, "interface_energy_J_per_m2": 0.57, "rough_electron_barriers_at_the_semiconductors_upper_and_lower_faces_from_the_field_in_its_middle_eV": [0.46, 0.33], "k_mesh": [4, 4, 1], "largest_force_eV_per_angstrom": 0.097, "relaxation_settled": true, "thickest_mixed_layer_angstrom": 2.7, "contact_atoms": 33, "contact_atoms_over_3.6_angstrom_from_the_semiconductors": 19, "structure_from_the_learned_potential": {"lattice_angstrom": [[4.015, 8.029, 0.0], [-8.029, 4.015, 0.0], [0.658, -0.396, 37.137]], "species": ["As", "Er", "Sb", "Er", "Er", "As", "As", "As", "As", "As", "Al", "Al", "Al", "Al", "Al", "As", "As", "As", "As", "As", "Ga", "Ga", "Ga", "Ga", "Ga", "As", "As", "As", "As", "As", "Al", "Al", "Al", "Al", "Al", "As", "As", "As", "As", "As", "Ga", "Ga", "Ga", "Ga", "Ga", "As", "As", "As", "As", "As", "Al", "Al", "Al", "Al", "Al", "As", "As", "As", "As", "As", "Ga", "Ga", "Ga", "Ga", "Ga", "As", "As", "As", "As", "As", "Al", "Al", "Al", "Al", "Al", "As", "As", "As", "As", "As", "Er", "Ga", "Ga", "Ga", "Ga", "Ga", "Er", "Er", "Er", "Er", "As", "As", "As", "As", "Er", "Er", "Er", "Er", "Sb", "Sb", "Sb", "Sb", "Er", "Er", "Er", "Er", "Sb", "Sb", "Sb", "Sb", "Er", "Er", "Er", "Er", "Sb", "Sb", "Sb", "Sb"], "cartesian_positions_angstrom": [[1.128, 9.201, -13.167], [-3.678, 3.851, -12.84], [-3.934, 7.044, -12.651], [-0.096, 1.972, -12.59], [-4.157, 10.049, -12.527], [-6.171, 3.966, -11.539], [-1.764, 8.066, -11.563], [1.83, 3.948, -11.518], [2.173, 8.073, -11.282], [-1.491, 4.081, -11.248], [-2.052, 10.004, -9.992], [-1.938, 6.133, -9.985], [-6.0, 5.967, -9.939], [1.854, 5.961, -9.898], [-1.956, 2.111, -9.82], [-3.975, 6.002, -8.586], [-4.072, 10.036, -8.59], [-0.04, 10.049, -8.563], [0.056, 1.994, -8.458], [-0.05, 6.062, -8.433], [-4.028, 8.011, -7.138], [-4.017, 4.02, -7.115], [-4.009, 12.025, -7.078], [0.011, 8.081, -7.062], [0.013, 4.012, -7.05], [-6.011, 4.005, -5.676], [2.03, 4.016, -5.668], [2.017, 8.035, -5.66], [-2.017, 4.012, -5.674], [-2.025, 8.036, -5.688], [-2.007, 10.037, -4.256], [-6.022, 6.022, -4.256], [2.007, 6.022, -4.256], [-2.007, 2.007, -4.256], [-2.007, 6.022, -4.256], [0.0, 10.037, -2.844], [-4.015, 6.022, -2.844], [-4.015, 10.037, -2.844], [0.0, 2.007, -2.844], [0.0, 6.022, -2.844], [-4.015, 4.015, -1.422], [-4.015, 8.029, -1.422], [0.0, 0.0, -1.422], [0.0, 4.015, -1.422], [0.0, 8.029, -1.422], [-6.022, 4.015, 0.0], [2.007, 4.015, 0.0], [2.007, 8.029, 0.0], [-2.007, 4.015, 0.0], [-2.007, 8.029, 0.0], [-2.007, 10.037, 1.411], [-6.022, 6.022, 1.411], [2.007, 6.022, 1.411], [-2.007, 2.007, 1.411], [-2.007, 6.022, 1.411], [0.0, 10.037, 2.822], [-4.015, 6.022, 2.822], [-4.015, 10.037, 2.822], [0.0, 2.007, 2.822], [0.0, 6.022, 2.822], [-4.015, 4.015, 4.245], [-4.015, 8.029, 4.245], [0.0, 0.0, 4.245], [0.0, 4.015, 4.245], [0.0, 8.029, 4.245], [-6.065, 4.048, 5.743], [2.021, 4.038, 5.685], [2.046, 7.994, 5.744], [-1.994, 3.933, 5.629], [-2.026, 8.009, 5.634], [-2.018, 5.952, 6.939], [-2.037, 9.981, 7.047], [-6.157, 6.117, 7.135], [-1.929, 1.998, 7.132], [2.083, 5.981, 7.176], [-0.05, 5.928, 8.342], [-4.01, 2.14, 8.404], [-3.981, 6.219, 8.384], [-4.032, 10.08, 8.874], [-0.004, 2.065, 8.887], [-5.845, 3.881, 9.542], [-0.117, 8.038, 9.571], [-2.865, 7.969, 9.852], [2.475, 8.146, 9.902], [-0.682, 4.325, 10.11], [-3.283, 5.018, 10.391], [-4.489, 9.854, 12.188], [-2.914, 2.923, 12.153], [-0.906, 7.296, 12.248], [-6.596, 6.03, 12.372], [-3.754, 6.932, 12.216], [0.679, 4.797, 12.204], [-1.738, 10.756, 12.196], [-1.183, 0.664, 12.335], [0.416, 4.738, 15.113], [-3.569, 6.744, 15.158], [2.496, 8.702, 15.157], [-1.603, 10.731, 15.046], [-2.594, 3.705, 15.096], [-6.565, 5.759, 15.314], [-0.562, 7.741, 15.208], [-4.594, 9.728, 15.244], [-6.614, 5.729, 18.39], [-2.574, 3.686, 18.205], [-4.562, 9.724, 18.333], [-0.586, 7.718, 18.301], [2.445, 8.716, 18.228], [-1.584, 10.755, 18.151], [0.44, 4.715, 18.232], [-3.605, 6.706, 18.239], [-1.566, 10.711, 21.091], [2.42, 8.658, 21.293], [-3.527, 6.737, 21.302], [0.419, 4.767, 21.21], [-4.537, 9.719, 21.576], [-0.612, 7.719, 21.378], [-6.579, 5.745, 21.555], [-2.578, 3.709, 21.306]]}, "structure_relaxed_in_r2scan": {"lattice_angstrom": [[4.015, 8.029, 0.0], [-8.029, 4.015, 0.0], [0.749, -0.577, 36.736]], "species": ["As", "Er", "Sb", "Er", "Er", "As", "As", "As", "As", "As", "Al", "Al", "Al", "Al", "Al", "As", "As", "As", "As", "As", "Ga", "Ga", "Ga", "Ga", "Ga", "As", "As", "As", "As", "As", "Al", "Al", "Al", "Al", "Al", "As", "As", "As", "As", "As", "Ga", "Ga", "Ga", "Ga", "Ga", "As", "As", "As", "As", "As", "Al", "Al", "Al", "Al", "Al", "As", "As", "As", "As", "As", "Ga", "Ga", "Ga", "Ga", "Ga", "As", "As", "As", "As", "As", "Al", "Al", "Al", "Al", "Al", "As", "As", "As", "As", "As", "Er", "Ga", "Ga", "Ga", "Ga", "Ga", "Er", "Er", "Er", "Er", "As", "As", "As", "As", "Er", "Er", "Er", "Er", "Sb", "Sb", "Sb", "Sb", "Er", "Er", "Er", "Er", "Sb", "Sb", "Sb", "Sb", "Er", "Er", "Er", "Er", "Sb", "Sb", "Sb", "Sb"], "cartesian_positions_angstrom": [[1.046, 9.152, -13.008], [-3.718, 3.788, -12.834], [-4.009, 7.002, -12.64], [-0.141, 2.002, -12.565], [-4.072, 10.021, -12.591], [-6.193, 3.98, -11.532], [-1.83, 8.068, -11.535], [1.796, 3.965, -11.472], [2.271, 8.049, -11.251], [-1.556, 4.073, -11.234], [-2.057, 10.016, -9.994], [-1.949, 6.121, -9.977], [-6.014, 5.991, -9.953], [1.898, 5.95, -9.895], [-1.959, 2.086, -9.829], [-3.988, 6.002, -8.576], [-4.054, 10.028, -8.552], [-0.038, 10.036, -8.558], [0.048, 1.996, -8.443], [-0.036, 6.053, -8.445], [-4.025, 8.003, -7.129], [-4.018, 4.017, -7.124], [-4.012, 12.026, -7.076], [0.011, 8.063, -7.07], [0.012, 4.016, -7.058], [-6.01, 4.005, -5.673], [2.025, 4.018, -5.664], [2.014, 8.035, -5.659], [-2.019, 4.012, -5.675], [-2.02, 8.033, -5.682], [-2.007, 10.037, -4.256], [-6.022, 6.022, -4.256], [2.007, 6.022, -4.256], [-2.007, 2.007, -4.256], [-2.007, 6.022, -4.256], [0.0, 10.037, -2.844], [-4.015, 6.022, -2.844], [-4.015, 10.037, -2.844], [0.0, 2.007, -2.844], [0.0, 6.022, -2.844], [-4.015, 4.015, -1.422], [-4.015, 8.029, -1.422], [0.0, 0.0, -1.422], [0.0, 4.015, -1.422], [0.0, 8.029, -1.422], [-6.022, 4.015, 0.0], [2.007, 4.015, 0.0], [2.007, 8.029, 0.0], [-2.007, 4.015, 0.0], [-2.007, 8.029, 0.0], [-2.007, 10.037, 1.411], [-6.022, 6.022, 1.411], [2.007, 6.022, 1.411], [-2.007, 2.007, 1.411], [-2.007, 6.022, 1.411], [0.0, 10.037, 2.822], [-4.015, 6.022, 2.822], [-4.015, 10.037, 2.822], [0.0, 2.007, 2.822], [0.0, 6.022, 2.822], [-4.015, 4.015, 4.245], [-4.015, 8.029, 4.245], [0.0, 0.0, 4.245], [0.0, 4.015, 4.245], [0.0, 8.029, 4.245], [-6.05, 4.042, 5.723], [2.024, 4.092, 5.67], [2.043, 8.035, 5.728], [-1.986, 3.954, 5.643], [-2.019, 8.011, 5.646], [-1.984, 5.964, 7.001], [-2.018, 9.981, 7.087], [-6.052, 6.148, 7.096], [-1.897, 2.01, 7.178], [2.102, 6.047, 7.206], [-0.011, 6.028, 8.43], [-3.99, 2.152, 8.462], [-3.962, 6.057, 8.414], [-3.974, 10.086, 8.804], [0.09, 2.134, 8.793], [-5.825, 3.98, 9.48], [-0.212, 8.117, 9.74], [-2.933, 7.901, 9.792], [2.521, 8.176, 9.689], [-0.635, 4.31, 10.1], [-3.236, 4.874, 10.566], [-4.582, 9.831, 12.057], [-3.404, 2.254, 11.661], [-1.119, 6.837, 12.072], [-6.755, 5.92, 12.271], [-3.947, 6.895, 12.066], [0.757, 4.722, 12.122], [-2.002, 11.015, 12.077], [-1.221, 0.576, 12.185], [0.372, 4.699, 14.96], [-3.673, 6.725, 14.958], [2.413, 8.713, 14.946], [-1.666, 10.769, 14.858], [-2.656, 3.69, 14.69], [-6.647, 5.743, 15.165], [-0.639, 7.745, 14.903], [-4.651, 9.719, 15.064], [-6.664, 5.736, 18.148], [-2.633, 3.695, 17.86], [-4.618, 9.736, 18.089], [-0.637, 7.743, 18.01], [2.39, 8.72, 18.0], [-1.625, 10.757, 17.937], [0.38, 4.735, 18.042], [-3.638, 6.708, 17.988], [-1.593, 10.722, 20.846], [2.36, 8.651, 21.02], [-3.568, 6.73, 20.968], [0.371, 4.777, 20.982], [-4.566, 9.697, 21.296], [-0.675, 7.756, 21.128], [-6.626, 5.745, 21.264], [-2.606, 3.695, 20.984]]}}, {"contact_face": "(311)", "contact_strains_percent": [6.9, -3.3], "area_angstrom2": 96.7, "formula": "Al24As53Er24Ga25Sb18", "electron_barrier_eV": 0.49, "hole_barrier_eV": 1.25, "interface_energy_J_per_m2": 0.53, "rough_electron_barriers_at_the_semiconductors_upper_and_lower_faces_from_the_field_in_its_middle_eV": [0.56, 0.42], "k_mesh": [4, 2, 1], "largest_force_eV_per_angstrom": 0.101, "relaxation_settled": true, "thickest_mixed_layer_angstrom": 0.7, "contact_atoms": 42, "contact_atoms_over_3.6_angstrom_from_the_semiconductors": 25, "structure_from_the_learned_potential": {"lattice_angstrom": [[-8.029, 0.0, 0.0], [-4.015, -12.044, 0.0], [2.073, 4.127, 37.231]], "species": ["Sb", "Sb", "Sb", "Er", "Er", "Er", "Sb", "Sb", "Sb", "Er", "Er", "Er", "Er", "Er", "As", "As", "As", "As", "As", "As", "Al", "Al", "Al", "Al", "Al", "Al", "As", "As", "As", "As", "As", "As", "Ga", "Ga", "Ga", "Ga", "Ga", "Ga", "As", "As", "As", "As", "As", "As", "Al", "Al", "Al", "Al", "Al", "Al", "As", "As", "As", "As", "As", "As", "Ga", "Ga", "Ga", "Ga", "Ga", "Ga", "As", "As", "As", "As", "As", "As", "Al", "Al", "Al", "Al", "Al", "Al", "As", "As", "As", "As", "As", "As", "Ga", "Ga", "Ga", "Ga", "Ga", "Ga", "As", "As", "As", "As", "As", "As", "Al", "Al", "Al", "Al", "Al", "Al", "As", "As", "As", "As", "As", "As", "Ga", "Ga", "Ga", "Ga", "Ga", "Ga", "As", "As", "As", "Er", "Ga", "As", "As", "Er", "Er", "Er", "Sb", "Sb", "Sb", "Er", "Er", "Er", "Sb", "Sb", "Sb", "Er", "Er", "Er", "Sb", "Sb", "Sb", "Er", "Er", "Er", "Sb", "Sb", "Sb", "Er", "Er", "Er"], "cartesian_positions_angstrom": [[-4.133, -10.415, -15.933], [-6.91, -2.368, -15.948], [-5.525, -6.4, -15.606], [-4.164, -3.695, -15.493], [-2.69, -7.836, -15.282], [-9.565, -11.906, -14.936], [-2.753, -1.196, -14.498], [-9.716, -5.079, -14.402], [-8.285, -9.333, -14.294], [-5.772, -10.507, -13.28], [-7.676, -6.73, -12.946], [-8.275, -2.468, -12.99], [-3.807, -5.924, -12.232], [-3.981, -1.934, -11.905], [-6.272, -0.187, -11.806], [-6.108, -4.122, -11.697], [-9.912, -7.862, -11.518], [-5.715, -8.073, -11.453], [-1.97, -3.892, -11.157], [-1.96, -0.113, -11.107], [-10.062, -10.046, -10.26], [-6.32, -2.032, -10.04], [-6.048, -6.08, -9.946], [-5.951, -10.026, -9.872], [-9.903, -6.025, -9.84], [-1.986, -2.019, -9.589], [-8.09, -10.036, -8.676], [-3.9, -10.023, -8.581], [-3.994, -5.995, -8.57], [-4.212, -1.986, -8.575], [-7.956, -6.038, -8.433], [-8.007, -2.014, -8.309], [-8.076, -11.981, -7.163], [-3.988, -8.038, -7.13], [-4.06, -4.0, -7.138], [-8.032, -8.115, -7.106], [-3.981, -11.943, -7.042], [-8.004, -4.058, -6.976], [-10.031, -8.026, -5.68], [-2.048, -4.013, -5.685], [-6.006, -8.046, -5.702], [-5.99, -4.023, -5.632], [-10.012, -12.03, -5.651], [-6.051, -12.037, -5.713], [-10.037, -10.037, -4.256], [-2.007, -6.022, -4.256], [-6.022, -10.037, -4.256], [-6.022, -6.022, -4.256], [-6.022, -2.007, -4.256], [-2.007, -2.007, -4.256], [-8.029, -10.037, -2.844], [-8.029, -6.022, -2.844], [-4.015, -10.037, -2.844], [-4.015, -6.022, -2.844], [-4.015, -2.007, -2.844], [-8.029, -2.007, -2.844], [-8.029, -8.029, -1.422], [-8.029, -4.015, -1.422], [-4.015, -8.029, -1.422], [-4.015, -4.015, -1.422], [-8.029, -12.044, -1.422], [0.0, 0.0, -1.422], [-10.037, -8.029, 0.0], [-2.007, -4.015, 0.0], [-6.022, -8.029, 0.0], [-6.022, -4.015, 0.0], [-10.037, -12.044, 0.0], [-6.022, -12.044, 0.0], [-10.037, -10.037, 1.411], [-2.007, -6.022, 1.411], [-6.022, -10.037, 1.411], [-6.022, -6.022, 1.411], [-6.022, -2.007, 1.411], [-2.007, -2.007, 1.411], [-8.029, -10.037, 2.822], [-8.029, -6.022, 2.822], [-4.015, -10.037, 2.822], [-4.015, -6.022, 2.822], [-4.015, -2.007, 2.822], [-8.029, -2.007, 2.822], [-8.029, -8.029, 4.245], [-8.029, -4.015, 4.245], [-4.015, -8.029, 4.245], [-4.015, -4.015, 4.245], [-8.029, -12.044, 4.245], [0.0, 0.0, 4.245], [-10.037, -8.03, 5.696], [-2.012, -3.994, 5.67], [-6.03, -8.066, 5.626], [-6.016, -3.978, 5.691], [-10.026, -12.046, 5.704], [-6.015, -12.095, 5.71], [-6.113, -6.056, 6.969], [-5.997, -10.051, 7.04], [-2.051, -5.984, 7.054], [-10.051, -10.041, 7.106], [-5.998, -1.981, 7.152], [-1.953, -2.057, 7.154], [-4.133, -6.071, 8.364], [-8.074, -5.976, 8.424], [-7.984, -9.987, 8.463], [-4.048, -9.994, 8.53], [-7.97, -2.031, 8.65], [-3.958, -2.065, 8.677], [-8.08, -7.961, 9.826], [-7.369, -4.136, 9.898], [-4.144, -7.955, 9.924], [-12.002, -11.963, 9.95], [-7.827, -11.865, 9.961], [-4.74, -4.385, 10.0], [-5.878, -0.092, 11.272], [-10.04, -7.813, 11.287], [-6.234, -7.681, 11.401], [-2.922, -2.451, 11.382], [-2.767, -5.51, 11.668], [-5.842, -11.875, 11.737], [-8.653, -4.022, 12.111], [-5.978, -5.206, 12.819], [-4.529, -9.352, 12.843], [-7.522, -1.508, 13.028], [-9.937, -10.885, 13.655], [-4.649, -2.695, 13.85], [-3.517, -6.699, 14.04], [-8.779, -8.115, 14.14], [-3.244, -0.144, 14.687], [-2.037, -4.221, 14.805], [-6.09, -9.567, 15.492], [-7.425, -5.695, 15.552], [-0.738, -1.654, 15.764], [-4.838, -7.05, 16.698], [-6.024, -3.109, 16.56], [-11.412, -11.098, 16.442], [-4.725, -0.486, 17.435], [-10.027, -8.514, 17.223], [-3.388, -4.506, 17.573], [-7.454, -9.923, 18.337], [-8.743, -5.998, 18.4], [-2.149, -1.93, 18.515], [-7.416, -3.382, 19.257], [-4.702, -11.38, 19.145], [-6.133, -7.41, 19.432], [-6.043, -0.829, 20.243], [-3.303, -8.806, 20.05], [-4.73, -4.802, 20.305]]}, "structure_relaxed_in_r2scan": {"lattice_angstrom": [[-8.029, 0.0, 0.0], [-4.015, -12.044, 0.0], [2.016, 4.152, 37.054]], "species": ["Sb", "Sb", "Sb", "Er", "Er", "Er", "Sb", "Sb", "Sb", "Er", "Er", "Er", "Er", "Er", "As", "As", "As", "As", "As", "As", "Al", "Al", "Al", "Al", "Al", "Al", "As", "As", "As", "As", "As", "As", "Ga", "Ga", "Ga", "Ga", "Ga", "Ga", "As", "As", "As", "As", "As", "As", "Al", "Al", "Al", "Al", "Al", "Al", "As", "As", "As", "As", "As", "As", "Ga", "Ga", "Ga", "Ga", "Ga", "Ga", "As", "As", "As", "As", "As", "As", "Al", "Al", "Al", "Al", "Al", "Al", "As", "As", "As", "As", "As", "As", "Ga", "Ga", "Ga", "Ga", "Ga", "Ga", "As", "As", "As", "As", "As", "As", "Al", "Al", "Al", "Al", "Al", "Al", "As", "As", "As", "As", "As", "As", "Ga", "Ga", "Ga", "Ga", "Ga", "Ga", "As", "As", "As", "Er", "Ga", "As", "As", "Er", "Er", "Er", "Sb", "Sb", "Sb", "Er", "Er", "Er", "Sb", "Sb", "Sb", "Er", "Er", "Er", "Sb", "Sb", "Sb", "Er", "Er", "Er", "Sb", "Sb", "Sb", "Er", "Er", "Er"], "cartesian_positions_angstrom": [[-4.133, -10.431, -15.857], [-6.892, -2.396, -15.878], [-5.503, -6.425, -15.544], [-4.163, -3.719, -15.455], [-2.681, -7.866, -15.252], [-9.556, -11.909, -14.966], [-2.784, -1.226, -14.455], [-9.726, -5.108, -14.367], [-8.308, -9.364, -14.237], [-5.811, -10.56, -13.3], [-7.648, -6.785, -13.022], [-8.32, -2.533, -13.031], [-3.794, -5.938, -12.266], [-3.965, -1.904, -11.894], [-6.27, -0.2, -11.778], [-6.09, -4.114, -11.673], [-9.9, -7.849, -11.507], [-5.696, -8.071, -11.453], [-2.009, -3.879, -11.147], [-1.963, -0.098, -11.088], [-10.058, -10.058, -10.29], [-6.324, -2.036, -10.066], [-6.044, -6.079, -9.982], [-5.963, -10.019, -9.877], [-9.914, -6.008, -9.842], [-1.999, -2.006, -9.576], [-8.1, -10.015, -8.662], [-3.9, -10.025, -8.584], [-4.006, -5.998, -8.563], [-4.225, -1.976, -8.562], [-7.949, -6.024, -8.446], [-7.999, -2.017, -8.322], [-8.079, -11.979, -7.174], [-3.986, -8.035, -7.146], [-4.058, -4.0, -7.145], [-8.037, -8.093, -7.117], [-3.982, -11.951, -7.062], [-8.003, -4.055, -6.991], [-10.034, -8.023, -5.676], [-2.047, -4.014, -5.68], [-6.006, -8.044, -5.701], [-5.991, -4.021, -5.628], [-10.016, -12.027, -5.65], [-6.052, -12.035, -5.711], [-10.037, -10.037, -4.256], [-2.007, -6.022, -4.256], [-6.022, -10.037, -4.256], [-6.022, -6.022, -4.256], [-6.022, -2.007, -4.256], [-2.007, -2.007, -4.256], [-8.029, -10.037, -2.844], [-8.029, -6.022, -2.844], [-4.015, -10.037, -2.844], [-4.015, -6.022, -2.844], [-4.015, -2.007, -2.844], [-8.029, -2.007, -2.844], [-8.029, -8.029, -1.422], [-8.029, -4.015, -1.422], [-4.015, -8.029, -1.422], [-4.015, -4.015, -1.422], [-8.029, -12.044, -1.422], [0.0, 0.0, -1.422], [-10.037, -8.029, 0.0], [-2.007, -4.015, 0.0], [-6.022, -8.029, 0.0], [-6.022, -4.015, 0.0], [-10.037, -12.044, 0.0], [-6.022, -12.044, 0.0], [-10.037, -10.037, 1.411], [-2.007, -6.022, 1.411], [-6.022, -10.037, 1.411], [-6.022, -6.022, 1.411], [-6.022, -2.007, 1.411], [-2.007, -2.007, 1.411], [-8.029, -10.037, 2.822], [-8.029, -6.022, 2.822], [-4.015, -10.037, 2.822], [-4.015, -6.022, 2.822], [-4.015, -2.007, 2.822], [-8.029, -2.007, 2.822], [-8.029, -8.029, 4.245], [-8.029, -4.015, 4.245], [-4.015, -8.029, 4.245], [-4.015, -4.015, 4.245], [-8.029, -12.044, 4.245], [0.0, 0.0, 4.245], [-10.039, -8.03, 5.683], [-2.013, -3.993, 5.658], [-6.031, -8.057, 5.624], [-6.014, -3.975, 5.681], [-10.022, -12.05, 5.691], [-6.015, -12.088, 5.688], [-6.101, -6.048, 7.002], [-5.997, -10.051, 7.052], [-2.058, -5.985, 7.072], [-10.036, -10.045, 7.118], [-5.974, -1.98, 7.174], [-1.964, -2.043, 7.161], [-4.116, -6.037, 8.392], [-8.077, -5.972, 8.429], [-7.974, -9.999, 8.486], [-4.039, -9.999, 8.521], [-7.976, -2.022, 8.598], [-3.939, -2.058, 8.674], [-8.059, -7.954, 9.857], [-7.346, -4.098, 9.899], [-4.11, -7.948, 9.923], [-12.015, -11.981, 9.959], [-7.825, -11.885, 10.001], [-4.734, -4.314, 10.048], [-5.909, -0.111, 11.263], [-10.019, -7.837, 11.333], [-6.169, -7.653, 11.378], [-2.879, -2.493, 11.403], [-2.698, -5.482, 11.688], [-5.839, -11.876, 11.719], [-8.571, -3.972, 12.114], [-5.999, -5.208, 12.852], [-4.52, -9.366, 12.845], [-7.482, -1.516, 13.062], [-9.918, -10.886, 13.664], [-4.636, -2.704, 13.823], [-3.527, -6.702, 14.018], [-8.862, -8.132, 14.355], [-3.272, -0.173, 14.728], [-2.048, -4.228, 14.801], [-6.087, -9.576, 15.437], [-7.423, -5.672, 15.537], [-0.736, -1.663, 15.722], [-4.857, -7.055, 16.657], [-6.027, -3.098, 16.528], [-11.431, -11.104, 16.391], [-4.734, -0.49, 17.407], [-10.076, -8.51, 17.238], [-3.404, -4.521, 17.529], [-7.474, -9.923, 18.233], [-8.766, -5.975, 18.316], [-2.138, -1.941, 18.413], [-7.428, -3.383, 19.188], [-4.728, -11.374, 19.071], [-6.169, -7.415, 19.333], [-6.094, -0.806, 20.129], [-3.356, -8.812, 19.984], [-4.78, -4.809, 20.204]]}}], "notes_on_the_results": {"notes": ["in cells 1 and 2 the two interfaces together are rich in the semiconductor's anions, as the search could choose among a face's endings and add atoms; a real contact with fewer to draw on could have another barrier", "in 1 of its 2 cells the two crystals have mixed, so the interface isn't abrupt: the barrier there is that of the mixed layer found, and not of the contact's own crystal and face, and the interface energy includes the heat of that reaction, as far as this thin cell and short search let it go", "the search could add or remove atoms at the chemical potentials given, as if from a reservoir, and the interface energy includes what that gained; had the two crystals been their only source, with pure elements left over or the alloy's proportions shifted, the same cells would give 1.53 J/m², or less if those elements reacted in turn", "along (001) this ordered alloy is a stack of pure planes, and the search tried only three of each face's four endings, so which parent compound's layer meets the contact, and a surplus of up to a plane, may come from that limit or from only a slight preference"]}, "run_times": ["structure search with the learned potential PET-MAD, 2 runs (118 to 144 atoms): 593 to 695 s each on 16 vCPUs (AMD EPYC).", "r²SCAN relaxation in our DFT code, 2 runs (118 to 144 atoms): 188 to 489 s each on 16 vCPUs (Intel Xeon).", "r²SCAN single point in our DFT code (118 atoms): 1,026 s on 16 vCPUs (AMD EPYC).", "r²SCAN single point in our DFT code (144 atoms): 177 s on 16 vCPUs (AMD EPYC)."]}